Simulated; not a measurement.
{"formula": "MgFe2Mo2O8Cl2", "space_group": "C2/m", "property": "Bader charges", "method": {"name": "r²SCAN+U (U = 2.5 eV on Fe and 2.7 eV on Mo), with Bader's analysis of the density", "program": "our DFT code", "known_error": "In our tests on over 100 crystals, our DFT code's and VASP's mean charges of an element differed by 0.01 e in the median, and by about 0.3 e at most, in perchlorates, where our DFT code's match a calculation with all the electrons."}, "notes": ["Sites are numbered by element in the order of the structure's list, and are given only where an element's atoms differ by 0.05 e or more.", "A Bader charge is not an oxidation state: in a salt it's usually smaller, and in an alloy it also counts how the atoms share the space.", "Our own script averages the atoms' charges, and gives any maximum of the density on a bond between two like atoms of a non-metal or metalloid to those atoms.", "The remaining notes are on the crystal's structure and ground state.", "In our tests on oxides, the gap in r²SCAN with a U missed measured ones by 0.5 eV on average, and was about as often too wide as too narrow.", "r²SCAN+U can choose the wrong magnetic order, or give one to a crystal that really has none."], "values": {"mean_charges_e": {"Mg": 1.76, "Fe": 1.52, "Mo": 2.8, "O": -1.11, "Cl": -0.78}, "charges_of_unlike_sites_e": {"O1": -1.18, "O2": -1.03}, "mean_basin_volumes_Å3": {"Mg": 4.8, "Fe": 10.2, "Mo": 11.0, "O": 17.1, "Cl": 30.7}}, "structure": {"cell": {"a": 9.912, "b": 9.901, "c": 5.118, "beta": 91.63}, "sites": [["Mg", "2a", 0, 0, 0], ["Fe", "4i", 0.2515, 0, 0.3153], ["Mo", "4h", 0, 0.2417, 0.5], ["O", "8j", 0.0809, 0.1356, 0.267], ["O", "8j", 0.1199, 0.343, 0.6609], ["Cl", "4i", 0.2302, 0, 0.8097]], "relaxed_in": "r²SCAN+U (U = 2.5 eV on Fe and 2.7 eV on Mo)", "starting_structure": "a calculated one from the Materials Project"}, "ground_state": {"method": "r²SCAN+U", "program": "our DFT code", "energy_above_hull_meV_per_atom": 17, "magnetic_order": "antiferromagnetic"}, "notes_on_the_results": {"notes": ["The basins leave out 2% of the cell, where the density is under 0.001 electrons per bohr³."]}, "run_times": {"this_property": ["Our DFT code, r²SCAN+U single point with Bader charges (30 atoms, 80 k-points, spin-polarised): 99 s on 16 vCPUs (Intel Xeon)."]}}